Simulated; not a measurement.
{"material": "Si₀.₈₇₅Ge₀.₁₂₅/Si on Si(001)", "family": "junctions of silicon, germanium and tin", "design": {"substrate": "Si", "face": "001", "first": "Si0.875Ge0.125", "second": "Si"}, "junction": "Si₀.₈₇₅Ge₀.₁₂₅/Si on Si(001)", "substrate": "Si", "face": "001", "method": "VASP. Each layer is strained to the substrate's lattice and relaxed in r²SCAN+rVV10. Its band edges are HSE06's, plus the shift that spin–orbit coupling gives the valence edge in r²SCAN. A superlattice of the two, relaxed in r²SCAN, lines them up. An alloy's conduction edge is the centre of its lowest unfolded valley. Its valence edge comes from the centre of its cell's three top levels, split again by the standard three-band formula, with its parents' calculated splitting under this strain and the cell's own strength of spin–orbit coupling.", "check_against_measurements": {"summary": "Against 19 measured junctions on (001), the barrier for holes missed by 0.10 eV on average, which passed narrowly. Most were measured by only one laboratory each, 17 have pure silicon as one side, and only three differ in tin, by up to 10%. The four barriers for electrons all join silicon to alloys with at most 35% germanium, so those in germanium-rich or tin alloys are unchecked, as are junctions of germanium with its tin alloys, the (110) face and the gaps.", "properties": {"barrier for holes": {"bar": "met", "least_change_taken_as_resolved": "0.2 eV"}, "barrier for electrons": {"bar": "missed, with only four measured junctions against the six needed, though those were 0.05 eV off on average", "least_change_taken_as_resolved": "0.2 eV"}}}, "limits": "The atoms are at rest and the interfaces abrupt. Each layer is taken as coherent and uniform, whether or not it could be grown so. This method's gaps are mostly too small, by up to about 0.3 eV in cubic III–V compounds, 0.5 in cubic II–VI ones and 0.9 in ZnO, so it can close a narrow gap that is really open. Against the centre of the top levels in cells of 256 atoms, in r²SCAN without spin–orbit coupling, an alloy's valence edge was mostly within 0.04 eV, but up to 0.12 too low in alloys of very unlike anions, whose highest, partly localised level lay up to 0.18 above it. The small cell also mixes the valleys, so the conduction edge can lie 0.3 eV above the cell's lowest level, and is then uncertain by about 0.1.", "definition": "A barrier is the step in energy that a carrier meets in passing from the first layer into the second, as the mean of the superlattice's two interfaces. For electrons it is the second layer's conduction edge less the first's, and for holes the first layer's valence edge less the second's.", "barriers_eV": {"HSE06": {"electrons": -0.032, "holes": 0.12}, "HSE06 with spin–orbit coupling": {"electrons": -0.032, "holes": 0.133}}, "alignment_as_calculated": "of type II, with electrons in the second layer and holes in the first, whose edges lie 0.99 eV apart, though its smaller barrier is near enough to zero for the method's error to change the type", "first_layer": {"material": "Si0.875Ge0.125", "cell": "one special quasirandom structure of 32 atoms", "unstrained_a_by_Vegards_law_A": 5.459, "mean_strain_in_plane_percent": -0.49, "strain_along_growth_axis_percent": 0.29, "mean_tensile_stress_in_plane_GPa": -0.7, "mean_bond_lengths_A": {"Ge–Ge": 2.422, "Si–Ge": 2.383, "Si–Si": 2.35}, "band_gap_eV": {"HSE06": 1.05, "HSE06 with spin–orbit coupling": 1.022}, "HSE06_valleys_above_conduction_edge_eV": {"Δ": [0.0, 0.0, 0.07], "X": [0.08, 0.12, 0.16], "L": [0.98, 0.98, 0.99, 0.98], "Γ": [2.13]}, "splitting_of_top_two_valence_bands_from_its_parents_under_this_strain_eV": 0.032, "small_cells_own_highest_level_above_the_valence_edge_eV": -0.001, "structure_before_relaxing": {"cell_A": [[7.682, 0.0, 0.0], [0.0, 7.682, 0.0], [0.0, 0.0, 10.969]], "symbols": ["Si", "Si", "Si", "Si", "Si", "Si", "Si", "Si", "Si", "Si", "Si", "Si", "Si", "Si", "Si", "Si", "Si", "Si", "Si", "Ge", "Si", "Ge", "Si", "Ge", "Si", "Si", "Si", "Si", "Si", "Si", "Ge", "Si"], "positions_A": [[0.0, 0.0, 0.686], [1.92, 0.0, 2.057], [1.92, 1.92, 3.428], [0.0, 1.92, 4.799], [0.0, 0.0, 6.17], [1.92, 0.0, 7.541], [1.92, 1.92, 8.912], [0.0, 1.92, 10.283], [0.0, 3.841, 0.686], [1.92, 3.841, 2.057], [1.92, 5.762, 3.428], [0.0, 5.762, 4.799], [0.0, 3.841, 6.17], [1.92, 3.841, 7.541], [1.92, 5.762, 8.912], [0.0, 5.762, 10.283], [3.841, 0.0, 0.686], [5.762, 0.0, 2.057], [5.762, 1.92, 3.428], [3.841, 1.92, 4.799], [3.841, 0.0, 6.17], [5.762, 0.0, 7.541], [5.762, 1.92, 8.912], [3.841, 1.92, 10.283], [3.841, 3.841, 0.686], [5.762, 3.841, 2.057], [5.762, 5.762, 3.428], [3.841, 5.762, 4.799], [3.841, 3.841, 6.17], [5.762, 3.841, 7.541], [5.762, 5.762, 8.912], [3.841, 5.762, 10.283]]}, "structure_after_relaxing": {"cell_A": [[7.682, 0.0, 0.0], [0.0, 7.682, 0.0], [0.0, 0.0, 10.95]], "symbols": ["Si", "Si", "Si", "Si", "Si", "Si", "Si", "Si", "Si", "Si", "Si", "Si", "Si", "Si", "Si", "Si", "Si", "Si", "Si", "Ge", "Si", "Ge", "Si", "Ge", "Si", "Si", "Si", "Si", "Si", "Si", "Ge", "Si"], "positions_A": [[0.004, 0.0, 0.683], [1.913, -0.003, 2.058], [1.897, 1.924, 3.397], [0.007, 1.924, 4.779], [0.028, -0.001, 6.129], [1.913, -0.007, 7.528], [1.898, 1.921, 8.876], [0.005, 1.925, 10.267], [0.007, 3.842, 0.688], [1.913, 3.845, 2.058], [1.916, 5.758, 3.423], [0.004, 5.758, 4.786], [0.004, 3.841, 6.149], [1.914, 3.848, 7.529], [1.916, 5.761, 8.902], [0.027, 5.759, 10.289], [3.837, -0.019, 0.709], [5.769, -0.007, 2.053], [5.785, 1.92, 3.401], [3.834, 1.923, 4.78], [3.813, -0.021, 6.154], [5.768, 0.017, 7.506], [5.785, 1.944, 8.895], [3.838, 1.925, 10.269], [3.834, 3.861, 0.714], [5.769, 3.849, 2.053], [5.765, 5.762, 3.428], [3.837, 5.757, 4.787], [3.837, 3.86, 6.175], [5.769, 3.824, 7.508], [5.764, 5.736, 8.924], [3.813, 5.759, 10.292]]}}, "second_layer": {"material": "Si", "cell": "four atoms", "unstrained_a_by_Vegards_law_A": 5.432, "mean_strain_in_plane_percent": 0.0, "strain_along_growth_axis_percent": 0.0, "mean_tensile_stress_in_plane_GPa": 0.0, "mean_bond_lengths_A": {"Si–Si": 2.352}, "band_gap_eV": {"HSE06": 1.138, "HSE06 with spin–orbit coupling": 1.123}, "HSE06_valleys_above_conduction_edge_eV": {"Δ": [-0.0, -0.0, 0.0], "X": [0.15, 0.15, 0.15], "L": [1.1, 1.1, 1.1, 1.1], "Γ": [2.18]}, "r2SCAN_splitting_of_top_two_valence_bands_eV": 0.0, "structure_before_relaxing": {"cell_A": [[3.841, 0.0, 0.0], [0.0, 3.841, 0.0], [0.0, 0.0, 5.432]], "symbols": ["Si", "Si", "Si", "Si"], "positions_A": [[0.0, 0.0, 0.679], [1.92, 0.0, 2.037], [1.92, 1.92, 3.395], [0.0, 1.92, 4.753]]}, "structure_after_relaxing": {"cell_A": [[3.841, 0.0, 0.0], [0.0, 3.841, 0.0], [0.0, 0.0, 5.432]], "symbols": ["Si", "Si", "Si", "Si"], "positions_A": [[0.0, 0.0, 0.679], [1.92, 0.0, 2.037], [1.92, 1.92, 3.395], [0.0, 1.92, 4.753]]}}, "superlattice_before_relaxing": {"cell_A": [[7.682, 0.0, 0.0], [0.0, 7.682, 0.0], [0.0, 0.0, 32.72]], "symbols": ["Si", "Si", "Si", "Si", "Si", "Si", "Si", "Si", "Si", "Si", "Si", "Si", "Si", "Si", "Si", "Si", "Si", "Si", "Si", "Ge", "Si", "Ge", "Si", "Ge", "Si", "Si", "Si", "Si", "Si", "Si", "Ge", "Si", "Si", "Si", "Si", "Si", "Si", "Si", "Si", "Si", "Si", "Si", "Si", "Ge", "Si", "Si", "Si", "Si", "Si", "Si", "Si", "Si", "Si", "Si", "Si", "Si", "Si", "Si", "Si", "Si", "Si", "Si", "Si", "Si", "Si", "Si", "Si", "Si", "Si", "Si", "Si", "Si", "Si", "Si", "Si", "Si", "Si", "Si", "Si", "Si", "Si", "Si", "Si", "Si", "Si", "Si", "Si", "Si", "Si", "Si", "Si", "Si", "Si", "Si", "Si", "Si"], "positions_A": [[0.004, 0.0, 0.683], [1.913, 7.679, 2.058], [1.897, 1.924, 3.397], [0.007, 1.924, 4.779], [0.028, 7.681, 6.129], [1.913, 7.675, 7.528], [1.898, 1.921, 8.876], [0.005, 1.925, 10.267], [0.007, 3.842, 0.688], [1.913, 3.845, 2.058], [1.916, 5.758, 3.423], [0.004, 5.758, 4.786], [0.004, 3.841, 6.149], [1.914, 3.848, 7.529], [1.916, 5.761, 8.902], [0.027, 5.759, 10.289], [3.837, 7.663, 0.709], [5.769, 7.675, 2.053], [5.785, 1.92, 3.401], [3.834, 1.923, 4.78], [3.813, 7.661, 6.154], [5.768, 0.017, 7.506], [5.785, 1.944, 8.895], [3.838, 1.925, 10.269], [3.834, 3.861, 0.714], [5.769, 3.849, 2.053], [5.765, 5.762, 3.428], [3.837, 5.757, 4.787], [3.837, 3.86, 6.175], [5.769, 3.824, 7.508], [5.764, 5.736, 8.924], [3.813, 5.759, 10.292], [0.004, 0.0, 11.632], [1.913, 7.679, 13.007], [1.897, 1.924, 14.346], [0.007, 1.924, 15.729], [0.007, 3.842, 11.637], [1.913, 3.845, 13.008], [1.916, 5.758, 14.373], [0.004, 5.758, 15.736], [3.837, 7.663, 11.659], [5.769, 7.675, 13.002], [5.785, 1.92, 14.351], [3.834, 1.923, 15.729], [3.834, 3.861, 11.664], [5.769, 3.849, 13.003], [5.765, 5.762, 14.378], [3.837, 5.757, 15.737], [0.0, 0.0, 17.103], [1.92, 0.0, 18.461], [1.92, 1.92, 19.819], [0.0, 1.92, 21.177], [0.0, 0.0, 22.535], [1.92, 0.0, 23.893], [1.92, 1.92, 25.251], [0.0, 1.92, 26.609], [0.0, 0.0, 27.967], [1.92, 0.0, 29.325], [1.92, 1.92, 30.683], [0.0, 1.92, 32.041], [0.0, 3.841, 17.103], [1.92, 3.841, 18.461], [1.92, 5.762, 19.819], [0.0, 5.762, 21.177], [0.0, 3.841, 22.535], [1.92, 3.841, 23.893], [1.92, 5.762, 25.251], [0.0, 5.762, 26.609], [0.0, 3.841, 27.967], [1.92, 3.841, 29.325], [1.92, 5.762, 30.683], [0.0, 5.762, 32.041], [3.841, 0.0, 17.103], [5.762, 0.0, 18.461], [5.762, 1.92, 19.819], [3.841, 1.92, 21.177], [3.841, 0.0, 22.535], [5.762, 0.0, 23.893], [5.762, 1.92, 25.251], [3.841, 1.92, 26.609], [3.841, 0.0, 27.967], [5.762, 0.0, 29.325], [5.762, 1.92, 30.683], [3.841, 1.92, 32.041], [3.841, 3.841, 17.103], [5.762, 3.841, 18.461], [5.762, 5.762, 19.819], [3.841, 5.762, 21.177], [3.841, 3.841, 22.535], [5.762, 3.841, 23.893], [5.762, 5.762, 25.251], [3.841, 5.762, 26.609], [3.841, 3.841, 27.967], [5.762, 3.841, 29.325], [5.762, 5.762, 30.683], [3.841, 5.762, 32.041]]}, "superlattice_after_relaxing": {"cell_A": [[7.682, 0.0, 0.0], [0.0, 7.682, 0.0], [0.0, 0.0, 32.72]], "symbols": ["Si", "Si", "Si", "Si", "Si", "Si", "Si", "Si", "Si", "Si", "Si", "Si", "Si", "Si", "Si", "Si", "Si", "Si", "Si", "Ge", "Si", "Ge", "Si", "Ge", "Si", "Si", "Si", "Si", "Si", "Si", "Ge", "Si", "Si", "Si", "Si", "Si", "Si", "Si", "Si", "Si", "Si", "Si", "Si", "Ge", "Si", "Si", "Si", "Si", "Si", "Si", "Si", "Si", "Si", "Si", "Si", "Si", "Si", "Si", "Si", "Si", "Si", "Si", "Si", "Si", "Si", "Si", "Si", "Si", "Si", "Si", "Si", "Si", "Si", "Si", "Si", "Si", "Si", "Si", "Si", "Si", "Si", "Si", "Si", "Si", "Si", "Si", "Si", "Si", "Si", "Si", "Si", "Si", "Si", "Si", "Si", "Si"], "positions_A": [[-0.001, -0.006, 0.685], [1.917, 7.676, 2.046], [1.897, 1.926, 3.382], [0.01, 1.924, 4.772], [0.029, 7.68, 6.121], [1.913, 7.675, 7.524], [1.897, 1.921, 8.872], [0.006, 1.925, 10.266], [-0.003, 3.847, 0.682], [1.917, 3.847, 2.036], [1.92, 5.756, 3.412], [0.004, 5.757, 4.775], [0.005, 3.842, 6.143], [1.913, 3.848, 7.525], [1.916, 5.761, 8.9], [0.029, 5.758, 10.29], [3.842, 7.681, 0.694], [5.765, 7.677, 2.051], [5.785, 1.92, 3.399], [3.832, 1.924, 4.774], [3.812, 7.661, 6.149], [5.769, 0.017, 7.502], [5.786, 1.945, 8.893], [3.836, 1.925, 10.268], [3.844, 3.842, 0.69], [5.765, 3.845, 2.05], [5.762, 5.761, 3.422], [3.837, 5.756, 4.782], [3.836, 3.86, 6.17], [5.769, 3.824, 7.504], [5.765, 5.735, 8.923], [3.811, 5.758, 10.292], [0.004, 0.001, 11.631], [1.912, 7.679, 13.008], [1.895, 1.918, 14.357], [-0.003, 1.92, 15.732], [0.01, 3.841, 11.639], [1.912, 3.844, 13.018], [1.914, 5.764, 14.378], [-0.001, 5.762, 15.74], [3.837, 7.663, 11.658], [5.77, 7.674, 12.998], [5.787, 1.92, 14.343], [3.844, 1.92, 15.731], [3.831, 3.861, 11.666], [5.77, 3.849, 12.999], [5.768, 5.762, 14.373], [3.842, 5.762, 15.731], [-0.001, 0.001, 17.096], [1.917, -0.003, 18.461], [1.92, 1.921, 19.816], [0.0, 1.921, 21.177], [-0.0, 0.002, 22.538], [1.921, 0.001, 23.896], [1.92, 1.921, 25.255], [-0.0, 1.921, 26.614], [0.0, 0.0, 27.974], [1.921, 0.001, 29.333], [1.922, 1.92, 30.695], [-0.001, 1.92, 32.052], [-0.001, 3.841, 17.095], [1.917, 3.845, 18.46], [1.917, 5.762, 19.822], [0.0, 5.762, 21.183], [-0.0, 3.84, 22.538], [1.921, 3.841, 23.896], [1.92, 5.762, 25.255], [-0.0, 5.762, 26.614], [0.0, 3.841, 27.974], [1.921, 3.84, 29.333], [1.923, 5.762, 30.69], [-0.001, 5.762, 32.042], [3.842, -0.024, 17.114], [5.765, -0.003, 18.462], [5.762, 1.921, 19.817], [3.841, 1.921, 21.176], [3.841, 0.001, 22.536], [5.761, 0.001, 23.896], [5.762, 1.921, 25.255], [3.841, 1.921, 26.613], [3.841, 0.001, 27.972], [5.761, 0.001, 29.332], [5.76, 1.92, 30.694], [3.842, 1.92, 32.054], [3.842, 3.865, 17.112], [5.765, 3.845, 18.461], [5.765, 5.762, 19.823], [3.841, 5.762, 21.178], [3.841, 3.841, 22.537], [5.761, 3.841, 23.896], [5.761, 5.762, 25.255], [3.841, 5.762, 26.614], [3.841, 3.841, 27.973], [5.761, 3.84, 29.333], [5.759, 5.762, 30.689], [3.842, 5.762, 32.052]]}, "run_times": ["r²SCAN+rVV10 relaxation of a strained layer in VASP, 2 runs (4 to 32 atoms): 43 to 632 s each on 16 vCPUs (AMD EPYC, Intel Xeon).", "r²SCAN and HSE06 levels of a strained layer in VASP, 2 runs (4 to 32 atoms): 32 to 923 s each on 16 vCPUs (AMD EPYC, Intel Xeon).", "r²SCAN levels of a strained layer, without and with spin–orbit coupling, in VASP, 2 runs (4 to 32 atoms): 29 to 376 s each on 16 vCPUs (Intel Xeon).", "r²SCAN relaxation of the superlattice in VASP (96 atoms): 651 s on 60 vCPUs (AMD EPYC)."]}